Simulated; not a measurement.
{"formula": "Sr2PdIrO6", "space_group": "C2/m", "property": "relaxed structure and formation energy", "method": {"name": "r²SCAN", "program": "dft", "known_error": "On oxides and halides in our tests, it missed measured formation enthalpies by 0.07 eV per atom and volumes by 1% on average. Its competing phases and elements may have used any of our builds. Put on one zero, their energies agreed within 0.13 meV per atom in nine of ten, but about one magnetic run in fifty ended in another state."}, "notes": ["A learned potential took the relaxation's first steps, and DFT finished it. No distortion of lower symmetry was looked for, except any that an order of spins or orbitals brings, so the crystal may be unstable against one.", "The values with spin–orbit coupling rest on a further run, with no atom moved and the spins started along c. All the others leave it out.", "The hull is built from a list of measured and predicted phases of these elements, in the same method. Most of those were relaxed by a learned potential and then loosely by DFT, which in a few left the potential's cell as it was.", "In our tests the cohesive energies of 22 transition metals missed by 0.4 eV per atom on average, and a compound carries its elements' errors in proportion.", "A label such as O1 counts that element's sites, in the structure's order.", "The formation energy is relative to fcc Sr (ferromagnetic in r²SCAN, unlike the real metal; the moments lower that metal by about 8 meV per Sr atom), fcc Pd (ferromagnetic in r²SCAN, unlike the real metal; the moments lower that metal by about 10 meV per Pd atom), fcc Ir and O₂ molecules.", "Our list of phases has no other structure of this formula, so none was compared.", "Its gap is called direct or indirect in the zone of the magnetic cell, which is twice as large as the crystal's primitive cell and folds its bands.", "With spin–orbit coupling a gap in r²SCAN is usually too narrow, so it needn't be nearer the real one than the gap without.", "The magnetic orders were compared without spin–orbit coupling, which is strong on Ir, and can change which is lowest.", "r²SCAN can choose the wrong magnetic order, or give one to a crystal that really has none."], "caution": "Some of these results are doubtful; see the notes after them.", "structure": {"cell": {"a": 10.557, "b": 5.388, "c": 5.042, "beta": 109.39}, "sites": [["Sr", "4i", 0.2284, 0, 0.7118], ["Pd", "2a", 0, 0, 0], ["Ir", "2d", 0, 0.5, 0.5], ["O", "4i", 0.326, 0, 0.2273], ["O", "8j", 0.0723, 0.2485, 0.3083]], "relaxed_in": "r²SCAN", "before_relaxation": {"source": "a calculated one from the Alexandria database", "space_group": "C2/m", "cell": {"a": 10.741, "b": 5.448, "c": 5.118, "beta": 110.07}, "sites": [["Sr", "4i", 0.2303, 0, 0.7125], ["Pd", "2a", 0, 0, 0], ["Ir", "2d", 0, 0.5, 0.5], ["O", "4i", 0.3259, 0, 0.2232], ["O", "8j", 0.0734, 0.2483, 0.3105]]}}, "values": {"formation_energy_eV_per_atom": -1.756, "energy_above_hull_meV_per_atom": 29, "cohesive_energy_eV_per_atom": 4.94, "band_gap_eV": 0.54, "gap_is_direct": false, "least_direct_gap_eV": 0.58, "density_g_per_cm3": 7.0, "volume_Å3_per_atom": 13.53, "magnetic_order": "antiferromagnetic", "kind_of_order_is_decided_in_this_method": true, "net_moment_μB_per_formula_unit": 0.0, "formation_energy_with_spin_orbit_eV_per_atom": -1.765, "band_gap_with_spin_orbit_eV": 0.41, "dimensions_of_bonding": 3, "is_polar": false, "nearest_neighbours_Å": {"Ir–O": 1.89, "Pd–O": 2.0, "Sr–O": 2.46}, "neighbours": {"Sr": "8 O at 2.46 to 2.95 Å [2 more O at 3.42 Å]", "Pd": "4 O at 2.00 Å [PdO₄ square, angles 84 to 96°]", "Ir": "6 O (2 at 1.89 and 4 at 1.96 Å) [IrO₆ octahedron, angles 85 to 95°]", "O1": "1 Ir at 1.89 Å and 4 Sr (1 at 2.46, 2 at 2.79 and 1 at 2.95 Å)", "O2": "1 Ir at 1.96 Å, 1 Pd at 2.00 Å (Ir–O–Pd 137°) and 2 Sr at 2.53 Å"}, "shortest_distances_of_other_pairs_Å": {"Sr–Pd": 3.2, "Sr–Ir": 3.38, "Sr–Sr": 3.56, "Pd–Ir": 3.69}, "lowest_mixture_of_other_formulas": [{"formula": "Sr7Ir4O19", "space_group": "C2/m", "share_of_atoms": 0.682, "formation_energy_eV_per_atom": -1.987, "structure_is_by_analogy": true}, {"formula": "SrPd3O4", "space_group": "Pm-3n", "share_of_atoms": 0.255, "formation_energy_eV_per_atom": -1.309, "structure_is_from": "the Materials Project"}, {"formula": "Sr4Ir6O19", "space_group": "I23", "share_of_atoms": 0.044, "formation_energy_eV_per_atom": -1.56, "structure_is_from": "Alexandria"}, {"formula": "Sr2Pd3O8", "space_group": "C2/m", "share_of_atoms": 0.02, "formation_energy_eV_per_atom": -1.389, "structure_is_from": "Alexandria"}], "energy_above_that_mixture_meV_per_atom": 29}, "notes_on_the_results": {"notes": ["Through its 8 O, Sr shares faces with 2 Sr and 1 Ir, edges with 2 Sr, 1 Pd and 2 Ir, and corners with 4 Sr, 2 Pd and 1 Ir. Through its 4 O, Pd shares edges with 2 Sr, and corners with 4 Sr and 4 Ir. Through its 6 O, Ir shares faces with 2 Sr, edges with 4 Sr, and corners with 2 Sr and 4 Pd.", "Without a U, the gap in r²SCAN of a compound with moments on an open d shell can be several times too narrow."]}, "run_times": {"relaxation_and_ground_state": ["The learned potential PET-MAD, first guess at the structure, which DFT may not use (10 atoms): 10 s on 4 vCPUs (AMD EPYC).", "r²SCAN single point, 4 runs (10 atoms): from 10 s (216 k-points, light settings) to 20 s (216 k-points, spin-polarised, light settings) on 4 vCPUs (AMD EPYC), summing to 62 s.", "r²SCAN single point, 13 runs (spin-polarised): from 7 s (10 atoms, 224 k-points, light settings) to 32 s (20 atoms, 375 k-points) on 16 vCPUs (AMD EPYC), summing to 3.5 min.", "r²SCAN relaxation, 2 runs (spin-polarised): 21 s (10 atoms, 288 k-points, 7 steps) and 58 s (20 atoms, 375 k-points, 5 steps) on 16 vCPUs (AMD EPYC).", "r²SCAN single point with band energies, 3 runs (20 atoms, spin-polarised): from 10 s (60 k-points, bands at 10 k-points) to 65 s (375 k-points, bands at 142 k-points) on 16 vCPUs (AMD EPYC), summing to 2.1 min.", "r²SCAN+SOC single point with band energies, 2 runs (20 atoms, 60 k-points): 1.9 min (bands at 10 k-points) and 7.3 min (with a search for the band edges over many further k-points) on 16 vCPUs (AMD EPYC).", "Together these used 4.4 vCPU-hours."]}}